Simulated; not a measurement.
{"formula": "FeCuZn4", "space_group": "Cmmm", "property": "optical response and colour of a metal", "method": {"name": "r²SCAN", "program": "dft", "known_error": "In our tests on 21 metals, its reflectance near 633 nm missed the measured one by 4 percentage points in the median, but by 19 to 28 in copper, TiN and AuAl₂, and in an earlier test by 38 in VN."}, "notes": ["The spectrum is that of independent particles, without local fields or spin–orbit coupling. The free electrons' damping isn't calculated, but taken as 0.1 eV. The transitions between bands are smeared by 0.1 eV, and their lifetimes, which would smooth peaks and dips, are left out.", "A reflectance is a flat surface's at normal incidence, and the colour is that of its mirror reflection in daylight. They and ε are means over polarisations. The film is free-standing and has that mean ε, and the sunlight is AM1.5G. The sphere is far smaller than the wavelength, and a value for a range is a mean over photon energy.", "These are the figures of the magnetic order that is given, and can change much with that order. The plasma energy and colour can be far off if the moments are false.", "The lowest plasmon is taken as the first energy at which ε₁ rises through zero with an ε₂ under 2, or under 5 if that zero is sharp. The strongest peak of energy loss can lie far higher. Over 8 eV ε₁ often grazes zero, so the plasmon can be many eV wide, and another zero could have counted. Its energy hasn't been tested against measurement.", "The remaining notes are on the crystal's structure and ground state.", "r²SCAN puts the magnetic metals Cr, Fe and Co too low in energy beside many of their compounds, so one that has been made can seem unstable, most of all where that element is among its competing phases.", "r²SCAN can give a metal moments that are too large, or that the real one lacks, and can choose the wrong order."], "structure": {"cell": {"a": 3.815, "b": 10.714, "c": 3.836}, "sites": [["Fe", "2a", 0, 0, 0], ["Cu", "2c", 0.5, 0, 0.5], ["Zn", "4i", 0, 0.3363, 0], ["Zn", "4j", 0, 0.1573, 0.5]], "relaxed_in": "r²SCAN", "starting_structure": "a calculated one from the Alexandria database"}, "values": {"unscreened_plasma_energy_of_free_electrons_eV": 6.96, "least_unscreened_plasma_energy_over_polarisations_eV": 6.72, "polarisation_of_plasmon_and_onset": "none, as they are those of the mean ε", "lowest_plasmon_eV": 13.31, "interband_onset_eV": null, "reflectance_percent": {"450 nm": 59, "550 nm": 57, "633 nm": 56, "650 nm": 56}, "permittivity_at_633_nm": {"ε1": -0.72, "ε2": 23}, "interband_ε2": {"0.5 eV": 41, "0.75 eV": 20, "1 eV": 18, "1.25 eV": 16, "1.5 eV": 14, "2 eV": 22, "3 eV": 17, "5 eV": 7.6}, "plasmonic_quality_−ε1/ε2_at_633_nm": 0.03, "colour_CIELAB": {"L*": 80, "a*": 0, "b*": -2, "C*": 2}, "sunlight_absorbed_by_an_opaque_piece_percent": 35, "daylight_through_a_10_nm_film_percent": 19, "width_of_hyperbolic_range_eV": 0.0, "absorption_of_a_small_sphere_in_water_um2_per_um3": {"400 to 700 nm": 13, "700 to 1350 nm": 6.1}, "mean_interband_ε2_from_800_to_2500_nm": 19}, "ground_state": {"method": "r²SCAN", "program": "dft", "energy_above_hull_meV_per_atom": 73, "magnetic_order": "ferromagnetic"}, "notes_on_the_results": {"notes": ["The free electrons' plasma energy is 6.96 eV (7.1 along a, 6.7 along b and 7.1 along c). The mean ε₁ first rises through zero at 1.60 eV, but with an ε₂ of 18 that is too damped to count as a plasmon. The lowest zero that is sharp, or has little loss, is the plasmon at 13.31 eV.", "Up to 8 eV, the mean ε₂ of the transitions between bands has a local peak of 23 at 2.2 eV. It is already over 1 at 0.3 eV, the lowest energy that is looked at, so no onset is given. A clear window, in which it stays under 1 just above the plasmon, is looked for only where the plasmon lies under 5 eV.", "At 633 nm, by axis, ε is −0.48 + 19i along a, −1.8 + 27i along b and 0.14 + 22i along c. Depending on the polarisation, it reflects 53% along a, 60% along b and 55% along c, a contrast of 6 points by the unrounded values.", "Between 0.5 and 5 eV, a small sphere of it in water absorbs with its most prominent peak at 1.52 eV, where its cross-section for each volume is 10 μm² per μm³ and ε is −1.8 + 13i for the polarisation that absorbs most. By 5 eV that cross-section has risen further, to 62. The sphere's plasmon needs ε₁ near −3.5 and a small ε₂.", "From 1.55 eV to 1.97 eV, ε₁ is negative for one polarisation and positive for another, and that is the widest of several such stretches. But to count as hyperbolic it has to be larger in size than ε₂ in both, and no such range is 0.05 eV wide. Within that stretch it comes nearest at 1.62 eV, where ε is −1.9 + 15i along a, 1.4 + 25i along b and 1.9 + 16i along c."]}, "run_times": {"this_property": ["r²SCAN single point with independent-particle optics (6 atoms, 1,280 k-points, 640-point k-mesh for the optics, 75 bands, k·p interpolation between the k-points, spin-polarised): 41 s on 16 vCPUs (AMD EPYC)."]}}